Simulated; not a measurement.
{"formula": "Au4InSb2", "space_group": "P-1", "property": "electric field gradients and quadrupole couplings", "method": {"name": "r²SCAN", "program": "dft", "known_error": "These runs use's own PAW data, which differ from the ground state's."}, "notes": ["The gradients are for atoms at rest. Vzz is the tensor's principal value of largest size. A coupling is the size of eQVzz/h, for the isotope's tabulated quadrupole moment Q (Stone, IAEA, INDC(NDS)-0833, 2021). A site's number counts its element's sites in the structure's order.", "Spin–orbit coupling is left out, which can move the gradients at and beside Au, In and Sb. In our tests it moved some heavy elements' by next to nothing, and Bi's in Bi₂Se₃ by over half."], "caution": "Some of these results are doubtful; see the notes after them.", "values": {"sites": {"Au1": {"Vzz_1e21_V_per_m2": 14.1, "asymmetry": 0.8, "Vzz_axis": "at 87° to its shortest bond (to In)", "isotope": "197Au", "quadrupole_coupling_size_MHz": 186, "highest_NQR_line_MHz": 103}, "Au2": {"Vzz_1e21_V_per_m2": 11.0, "asymmetry": 0.51, "Vzz_axis": "at 87° to its shortest bond (to Sb)", "isotope": "197Au", "quadrupole_coupling_size_MHz": 146, "highest_NQR_line_MHz": 76.1}, "Au3": {"Vzz_1e21_V_per_m2": -7.14, "asymmetry": 0.66, "Vzz_axis": "at 42° to its shortest bond (to In)", "isotope": "197Au", "quadrupole_coupling_size_MHz": 94.4, "highest_NQR_line_MHz": 50.6}, "Au4": {"Vzz_1e21_V_per_m2": 8.77, "asymmetry": 0.33, "Vzz_axis": "at 90° to its shortest bond (to Sb)", "isotope": "197Au", "quadrupole_coupling_size_MHz": 116, "highest_NQR_line_MHz": 59.0}, "In": {"Vzz_1e21_V_per_m2": 12.1, "asymmetry": 0.91, "isotope": "115In", "quadrupole_coupling_size_MHz": 227, "highest_NQR_line_MHz": 35.1}, "Sb1": {"Vzz_1e21_V_per_m2": -11.8, "asymmetry": 0.68, "isotope": "121Sb", "quadrupole_coupling_size_MHz": 154, "highest_NQR_line_MHz": 43.0}, "Sb2": {"Vzz_1e21_V_per_m2": -8.95, "asymmetry": 0.77, "isotope": "121Sb", "quadrupole_coupling_size_MHz": 118, "highest_NQR_line_MHz": 32.3}}}, "structure": {"cell": {"a": 5.565, "b": 7.515, "c": 8.282, "alpha": 76.93, "beta": 72.38, "gamma": 81.63}, "sites": [["Au", "2i", 0.0048, 0.1929, 0.5064], ["Au", "2i", 0.2715, 0.9854, 0.1426], ["Au", "2i", 0.2873, 0.6402, 0.0184], ["Au", "2i", 0.456, 0.2275, 0.5975], ["In", "2i", 0.2714, 0.4993, 0.3588], ["Sb", "2i", 0.2389, 0.3061, 0.9198], ["Sb", "2i", 0.2414, 0.8864, 0.7125]], "relaxed_in": "r²SCAN", "starting_structure": "a calculated one from the Alexandria database"}, "ground_state": {"method": "r²SCAN", "program": "dft", "energy_above_hull_meV_per_atom": 82, "magnetic_order": "none"}, "notes_on_the_results": {"notes": ["By Löwdin's projections in the DFT code, Au1's d orbitals hold 9.70 electrons, and dxy + dx²−y² − (dxz + dyz)/2 − dz² is −0.03, with z along the axis of Vzz; Au2's d orbitals hold 9.72 electrons, and dxy + dx²−y² − (dxz + dyz)/2 − dz² is −0.10, with z along the axis of Vzz; Au4's d orbitals hold 9.64 electrons, and dxy + dx²−y² − (dxz + dyz)/2 − dz² is −0.02, with z along the axis of Vzz. These counts move charge from anions to cations, so they compare only between sites with like neighbours, and to about 0.03 electron. A positive imbalance makes Vzz more positive, but uneven p orbitals, which aren't counted, often outweigh it.", "The gradient at Au1, Au2, Au3 and Au4 is less sure than the known error says. Those of linear gold(I) were 11 to 38% too small, and those of square-planar gold(III) up to 1.9 mm/s off, most of all where the measured one is near zero.", "At In, Sb1 and Sb2, a coarser mesh of k-points may change the gradient by up to a quarter, or by 0.04 × 10²¹ V/m² where it is small.", "Where the asymmetry is near 1, Vzz's sign and axis say little."]}, "run_times": {"this_property": ["r²SCAN single point with electric field gradients (14 atoms, 672 k-points): 78 s on 16 vCPUs (Intel Xeon).", "r²SCAN single point with electric field gradients on a coarser k-mesh as a check (14 atoms, 300 k-points): 47 s on 16 vCPUs (Intel Xeon).", "r²SCAN single point (14 atoms, 300 k-points): 68 s on 16 vCPUs (Intel Xeon).", "Together these used 51 vCPU-minutes."]}}